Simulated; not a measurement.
{"formula": "CrNiAs2", "space_group": "Pnnm", "property": "magnetic ground state among collinear orders", "method": {"name": "r²SCAN", "program": "dft", "known_error": "On metals of V to Ni other than oxides and halides in our tests, it told rightly whether a magnet has a net moment or is an antiferromagnet in 82 of 96, made strong magnets' net moments 14% too large on average, and gave moments to 13 of 22 that have no magnetic order. Its competing phases and elements may have used any of our builds. Put on one zero, their energies agreed within 0.13 meV per atom in nine of ten, but about one magnetic run in fifty ended in another state."}, "notes": ["The moments are spins alone, and a site's is that within a sphere whose radius is about 0.4 of its atom's shortest bond.", "The crystal's relaxation began in space group Pmn2_1 with 8 atoms in the primitive cell, and ended within 0.03 Å of the higher symmetry of space group Pnnm.", "r²SCAN puts the magnetic metals Cr, Fe and Co too low in energy beside many of their compounds, so one that has been made can seem unstable, most of all where that element is among its competing phases.", "Plain r²SCAN's moments in the antiferromagnetic metals that we tested were about right where the measured ones are large, but 1 to 2 μB too high where those are about 2 μB or less. Plain r²SCAN also gives moments, small or large, to many metals that have no magnetic order."], "caution": "Some of these results are doubtful; see the notes after them.", "structure": {"cell": {"a": 5.305, "b": 6.39, "c": 3.655}, "sites": [["Cr", "2a", 0, 0, 0], ["Ni", "2d", 0, 0.5, 0.5], ["As", "4g", 0.2281, 0.3402, 0]], "relaxed_in": "r²SCAN", "starting_structure": "a calculated one from the Open Quantum Materials Database"}, "values": {"magnetic_order": "antiferromagnetic", "kind_of_order_is_decided_in_this_method": true, "net_moment_μB_per_formula_unit": 0.0, "site_moments_μB": {"Cr": [2.73, -2.73], "Ni": [0.27, -0.27, 0.21, -0.21, 0.0], "As": [0.11, -0.11, 0.03, -0.03]}, "list_of_orders": [{"order": "the ground state's order (spins opposed in none of the Cr–Cr pairs at 3.67 Å, half at 4.53 Å, half at 5.37 Å and all at 6.32 Å)", "energy_meV_per_magnetic_atom": -2.5}, {"order": "spins opposed in none of the Cr–Cr pairs at 3.67 Å, half at 4.53 Å, all at 5.37 Å and all at 6.32 Å", "energy_meV_per_magnetic_atom": -2.3}, {"order": "spins opposed in none of the Cr–Cr pairs at 3.67 Å, 1/4 at 4.53 Å, half at 5.37 Å and half at 6.32 Å", "energy_meV_per_magnetic_atom": -1.3}, {"order": "parallel spins", "energy_meV_per_magnetic_atom": 0}, {"order": "spins opposed in all of the Cr–Cr pairs at 3.67 Å, half at 4.53 Å, all at 5.37 Å and none at 6.32 Å", "energy_meV_per_magnetic_atom": 41}]}, "ground_state": {"method": "r²SCAN", "program": "dft", "energy_above_hull_meV_per_atom": 57}, "notes_on_the_results": {"notes": ["By their coarse meshes of k-points, the list's energies can be several meV off.", "Spins are parallel out to 3.66 Å, and opposed in half of the Cr–Cr pairs at 4.54 Å and in half at 5.30 Å.", "This is the lowest state found from 15 collinear starts. The list's distances and energies, per Cr, are from rougher runs with fewer k-points, on the structure relaxed from parallel spins. With the two compared states relaxed and with the full k-points, this state lies 10.5 meV per Cr below parallel spins. The list leaves out further states, from +3.3 up.", "In its magnetic order, a distortion shifts atoms by up to 0.09 Å, which is averaged out in the structure that is given."]}}